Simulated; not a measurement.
{"material": "amorphous Mg₀.₇Hf₀.₃O₁.₃ on monolayer WS₂", "family": "amorphous insulators on monolayer channels", "design": {"channel": "WS2", "host": "Mg", "guest": "Hf", "share": 0.3, "nitrogen": 0}, "what": "one periodic stack of amorphous Mg₀.₇Hf₀.₃O₁.₃ and monolayer WS₂, with two interfaces", "formula": "Hf17Mg39W12H8O77S24", "method": "A stack is periodic, with one perfect trigonal prismatic sheet of 12 formula units between the two faces of a film of the insulator. The film was melted and quenched alone by the learned potential PET-MAD, with every mass set to 25 u, and four hydrogens on each face, which extra anions balance (two H₂O in an oxide). Restraints kept it within 21 Å, the anions apart, and each hydrogen on an anion near its face. That potential, with D3's dispersion, laid the sheet on the film and set the stack's height. Then r²SCAN+rVV10 relaxed its atoms for up to about eight steps at Γ, and r²SCAN at one other k-point lined up the sheet and the film's middle by the potentials at their atoms. The insulator's edges are medians over 6 cells of the glass alone, which PET-MAD quenched and r²SCAN relaxed. They are from PBE0 with 1/ε∞ of exact exchange, in one snapshot of PET-MAD's zero-point and 300 K vibrations. The sheet is cut from the 2H crystal, as r²SCAN+rVV10 relaxes that. Its edges are the free sheet's in HSE06, each moved as spin–orbit coupling moves r²SCAN's. The code is our DFT code, but for the crystal, the spin–orbit shifts and the glass's ε∞, which are VASP's.", "check_against_measurements": {"summary": "This method failed its check, against 20 barriers for holes by photoemission on MoS₂ and WS₂ of one or more layers. A change of insulator was 1.31 eV off (root mean square), where 0.5 was allowed and predicting no change gives 1.28. The values were 1.0 eV off, and the worst, one each of TiO₂ and ZnO, 2.5 eV. Three changes of channel on silica were 0.95 eV off, against 0.57. Six conduction edges by internal photoemission were from 0.4 eV too low to 1.4 eV too high. These figures are from before hydrogen was tethered to the anions in the melt. The channel's gap, which the barrier for electrons subtracts, is unchecked, as are the density, the permittivity and the bonds.", "properties": {}}, "caveats": ["The barriers rest on the dipoles of the film's faces, which the potential and the assumed amount of hydrogen set, and the standard errors leave that out. The potential feels no long-range field, and nothing keeps a film unpolarised. So a stack's barriers are for the film's middle, between faces whose own can differ by 2 eV. An insulator that is grown on a sheet may meet it quite differently, and its screening of the sheet's gap isn't included.", "A stack has a gap if r²SCAN gives it over 0.3 eV at its one k-point. The others are averaged in, and the mean is unsound if they are the majority.", "By our own rule, a cell is partly crystallised if its cations' strongest Bragg peak is over half a perfect crystal's. Glassy ones have 0.15 to 0.4 of it, and some lie between.", "The hybrid's gaps of these glasses can miss those of real films by about 2 eV either way. Silica's is 9.9 eV against a measured 8.9 (Afanas'ev and Stesmans, 2000).", "The quick quench leaves defects in some films, such as molecules of water, or silicon with under four anions."], "this_stack": {"electron_barrier_ev": 2.868, "hole_barrier_ev": 1.036, "r2scan_gap_at_one_k_point_ev": 1.918}, "mean_of_all_stacks": {"electron_barrier_ev": 2.588, "hole_barrier_ev": 1.318, "percent_with_a_gap": 100.0}, "partly_crystallised": false, "strongest_bragg_peak_of_the_cations": 0.25, "closest_pair_across_without_hydrogen": {"atoms": "S–O", "angstrom": 3.12}, "hydrogens_on_no_anion": 0, "oxygens_with_two_or_more_hydrogens": 0, "quench_ps": 15.0, "structure_from_learned_potential": {"lattice_angstrom": [[10.97, 0.0, 0.0], [-5.485, 9.5, 0.0], [0.0, 0.0, 25.53]], "sites_fractional": [["W", 0.1639, 0.6674, 0.0617], ["S", 0.8311, 0.3341, 0.0008], ["S", 0.8304, 0.3348, 0.1232], ["W", 0.3312, 0.0009, 0.0622], ["S", 0.9973, 0.668, 0.0004], ["S", 0.9974, 0.668, 0.1228], ["W", 0.1625, 0.166, 0.0639], ["S", 0.8311, 0.8343, 0.0008], ["S", 0.8304, 0.8343, 0.1226], ["W", 0.3306, 0.5017, 0.0633], ["S", 0.9989, 0.1677, 0.0015], ["S", 0.9957, 0.1674, 0.1241], ["W", 0.4974, 0.8341, 0.0616], ["S", 0.1651, 0.5001, 0.001], ["S", 0.1636, 0.502, 0.1235], ["W", 0.4988, 0.334, 0.0632], ["S", 0.1643, 0.002, 0.0015], ["S", 0.1641, 0.9994, 0.1242], ["W", 0.6638, 0.6671, 0.062], ["S", 0.3296, 0.3324, 0.0044], ["S", 0.3317, 0.3352, 0.1245], ["W", 0.8306, 0.0012, 0.062], ["S", 0.4963, 0.6656, 0.001], ["S", 0.4982, 0.6691, 0.1233], ["W", 0.6639, 0.1671, 0.0619], ["S", 0.3306, 0.8344, 0.0004], ["S", 0.3307, 0.8336, 0.1228], ["W", 0.8307, 0.5012, 0.0618], ["S", 0.4973, 0.1685, 0.0011], ["S", 0.4981, 0.1669, 0.1236], ["W", 0.9977, 0.8343, 0.0621], ["S", 0.6625, 0.4996, 0.0009], ["S", 0.6654, 0.5022, 0.1234], ["W", 0.9976, 0.3342, 0.0624], ["S", 0.6644, 0.001, 0.0004], ["S", 0.6634, 0.0005, 0.1229], ["O", 0.1451, 0.286, 0.4861], ["Hf", 0.1754, 0.8734, 0.8169], ["Mg", 0.5156, 0.9141, 0.481], ["O", 0.5659, 0.9851, 0.558], ["Mg", 0.1435, 0.6405, 0.7139], ["Mg", 0.4493, 0.8504, 0.6218], ["Hf", 0.7423, 0.9487, 0.5612], ["Mg", 0.4852, 0.5224, 0.839], ["Hf", 0.3579, 0.2452, 0.3642], ["Mg", 0.2697, 0.2371, 0.85], ["O", 0.9017, 0.4875, 0.6064], ["O", 0.1246, 0.4761, 0.5764], ["Mg", 0.901, 0.4489, 0.2828], ["O", 0.7022, 0.7215, 0.3004], ["O", 0.388, 0.3883, 0.8942], ["O", 0.9736, 0.8526, 0.2393], ["O", 0.7244, 0.4828, 0.7367], ["O", 0.855, 0.0696, 0.4921], ["Mg", 0.9441, 0.7998, 0.5232], ["O", 0.0491, 0.4539, 0.7541], ["O", 0.3342, 0.3544, 0.5953], ["O", 0.3068, 0.6617, 0.6637], ["O", 0.1507, 0.6624, 0.8637], ["O", 0.3018, 0.2038, 0.2831], ["Hf", 0.4275, 0.6612, 0.7274], ["O", 0.1172, 0.7454, 0.411], ["O", 0.3354, 0.5382, 0.7913], ["O", 0.4294, 0.3104, 0.443], ["O", 0.6308, 0.1435, 0.4661], ["Mg", 0.5392, 0.4597, 0.7092], ["O", 0.6162, 0.6274, 0.4096], ["O", 0.111, 0.9175, 0.3239], ["O", 0.5689, 0.1678, 0.76], ["Mg", 0.7538, 0.9046, 0.7444], ["Hf", 0.614, 0.4913, 0.4652], ["Hf", 0.6714, 0.5505, 0.3366], ["Mg", 0.6875, 0.8297, 0.4255], ["O", 0.1814, 0.0444, 0.6366], ["O", 0.3744, 0.9248, 0.8299], ["O", 0.1177, 0.264, 0.8218], ["Mg", 0.2386, 0.8064, 0.5178], ["O", 0.9917, 0.697, 0.7921], ["Mg", 0.4841, 0.6728, 0.5359], ["O", 0.3409, 0.9364, 0.4595], ["Hf", 0.896, 0.8698, 0.3209], ["Mg", 0.2996, 0.7352, 0.4182], ["O", 0.3143, 0.8079, 0.3353], ["O", 0.5779, 0.7728, 0.6065], ["O", 0.24, 0.9545, 0.7448], ["Mg", 0.8459, 0.2689, 0.7508], ["Mg", 0.0076, 0.0656, 0.7966], ["O", 0.6606, 0.5385, 0.6386], ["O", 0.9878, 0.327, 0.2965], ["Hf", 0.3536, 0.0572, 0.6101], ["O", 0.4537, 0.4481, 0.3404], ["Mg", 0.3323, 0.1673, 0.7463], ["O", 0.9661, 0.0616, 0.2911], ["O", 0.8528, 0.8683, 0.8009], ["Mg", 0.344, 0.7157, 0.8362], ["O", 0.8393, 0.8388, 0.5738], ["Mg", 0.1756, 0.9421, 0.4232], ["O", 0.6779, 0.5467, 0.835], ["Mg", 0.2568, 0.4757, 0.6286], ["Mg", 0.0803, 0.4134, 0.3684], ["Hf", 0.5372, 0.3907, 0.589], ["O", 0.2483, 0.5352, 0.4059], ["O", 0.5707, 0.2307, 0.6091], ["O", 0.8088, 0.3073, 0.6801], ["Hf", 0.4437, 0.9603, 0.7506], ["O", 0.3504, 0.4557, 0.6982], ["O", 0.8249, 0.6341, 0.4752], ["Mg", 0.0663, 0.8885, 0.6855], ["O", 0.0564, 0.9571, 0.4772], ["O", 0.4959, 0.5026, 0.5237], ["Hf", 0.1702, 0.3582, 0.7541], ["O", 0.5093, 0.8232, 0.4045], ["Hf", 0.1175, 0.7404, 0.3269], ["O", 0.4267, 0.323, 0.7949], ["Mg", 0.3087, 0.2927, 0.5171], ["O", 0.031, 0.6957, 0.6743], ["Mg", 0.5999, 0.2154, 0.6831], ["Mg", 0.1678, 0.4842, 0.4952], ["Mg", 0.9964, 0.5278, 0.8158], ["O", 0.281, 0.8568, 0.5912], ["O", 0.9571, 0.2339, 0.4037], ["O", 0.8831, 0.1143, 0.7487], ["O", 0.7096, 0.4134, 0.2982], ["O", 0.6886, 0.1128, 0.3418], ["O", 0.3843, 0.1614, 0.5381], ["O", 0.6338, 0.8231, 0.4974], ["O", 0.1522, 0.164, 0.7294], ["O", 0.1573, 0.0323, 0.8381], ["O", 0.8524, 0.1022, 0.6158], ["O", 0.9619, 0.4526, 0.4647], ["O", 0.4354, 0.2601, 0.68], ["O", 0.0875, 0.3097, 0.6643], ["O", 0.8119, 0.3507, 0.8209], ["Hf", 0.8375, 0.2333, 0.4667], ["Mg", 0.9591, 0.0948, 0.6795], ["O", 0.2991, 0.7384, 0.7609], ["Hf", 0.7917, 0.6716, 0.7811], ["Mg", 0.8683, 0.1284, 0.337], ["Mg", 0.7365, 0.7461, 0.6386], ["Mg", 0.6553, 0.2636, 0.3523], ["Mg", 0.4373, 0.6034, 0.3818], ["O", 0.8362, 0.277, 0.5426], ["O", 0.8623, 0.9522, 0.3879], ["O", 0.4549, 0.1371, 0.3724], ["Hf", 0.0261, 0.1054, 0.4461], ["O", 0.9927, 0.5248, 0.3519], ["Mg", 0.5006, 0.964, 0.3564], ["Hf", 0.9342, 0.3203, 0.6157], ["Mg", 0.8787, 0.4985, 0.5328], ["Hf", 0.9207, 0.5815, 0.4188], ["O", 0.453, 0.0019, 0.6704], ["O", 0.4998, 0.7038, 0.8647], ["Mg", 0.8337, 0.5155, 0.6714], ["Mg", 0.63, 0.1873, 0.5457], ["O", 0.8798, 0.8824, 0.6895], ["O", 0.1767, 0.1202, 0.3953], ["O", 0.328, 0.6914, 0.5007], ["Mg", 0.2501, 0.2444, 0.6596], ["Mg", 0.4513, 0.1436, 0.4609], ["O", 0.7068, 0.4279, 0.4027], ["Mg", 0.625, 0.3542, 0.7992], ["O", 0.043, 0.6969, 0.5347], ["O", 0.0314, 0.6396, 0.2561], ["O", 0.5657, 0.8769, 0.7361], ["O", 0.8825, 0.6883, 0.3578], ["Mg", 0.0959, 0.6588, 0.6039], ["O", 0.6625, 0.3936, 0.5257], ["O", 0.619, 0.6652, 0.7353], ["Mg", 0.1229, 0.0442, 0.262], ["H", 0.0171, 0.283, 0.2706], ["H", 0.9115, 0.8433, 0.2108], ["H", 0.3544, 0.2897, 0.2637], ["H", 0.0048, 0.6991, 0.2362], ["H", 0.7964, 0.2902, 0.8503], ["H", 0.5651, 0.7618, 0.8906], ["H", 0.3644, 0.4154, 0.9265], ["H", 0.1409, 0.6578, 0.9013]]}, "structure_after_r2scan": {"lattice_angstrom": [[10.97, 0.0, 0.0], [-5.485, 9.5, 0.0], [0.0, 0.0, 25.53]], "sites_fractional": [["W", 0.1634, 0.7013, 0.0809], ["S", 0.8289, 0.3668, 0.02], ["S", 0.8295, 0.3685, 0.143], ["W", 0.3296, 0.0349, 0.0818], ["S", 0.9958, 0.7016, 0.0194], ["S", 0.9949, 0.7012, 0.1403], ["W", 0.1627, 0.2019, 0.0821], ["S", 0.8285, 0.8685, 0.0198], ["S", 0.8294, 0.8679, 0.1431], ["W", 0.3297, 0.5351, 0.0819], ["S", 0.9962, 0.2013, 0.0204], ["S", 0.9956, 0.2018, 0.1434], ["W", 0.496, 0.868, 0.0819], ["S", 0.1633, 0.5342, 0.0198], ["S", 0.1631, 0.5352, 0.143], ["W", 0.4963, 0.368, 0.0819], ["S", 0.1637, 0.0365, 0.0201], ["S", 0.1623, 0.0347, 0.1432], ["W", 0.6628, 0.7012, 0.0816], ["S", 0.3294, 0.3679, 0.0211], ["S", 0.3298, 0.3686, 0.1437], ["W", 0.8292, 0.0347, 0.0819], ["S", 0.496, 0.7015, 0.0202], ["S", 0.4966, 0.7016, 0.1434], ["W", 0.6625, 0.2009, 0.0818], ["S", 0.3303, 0.8689, 0.02], ["S", 0.3285, 0.8673, 0.1432], ["W", 0.8279, 0.5337, 0.0807], ["S", 0.4961, 0.2015, 0.0203], ["S", 0.4961, 0.2012, 0.1435], ["W", 0.9958, 0.8693, 0.0808], ["S", 0.6612, 0.5341, 0.0197], ["S", 0.6634, 0.535, 0.1432], ["W", 0.9964, 0.3683, 0.0816], ["S", 0.6625, 0.0345, 0.0203], ["S", 0.6626, 0.0345, 0.1435], ["O", 0.1465, 0.281, 0.4826], ["Hf", 0.1801, 0.8665, 0.8141], ["Mg", 0.5174, 0.9225, 0.4744], ["O", 0.5643, 0.9869, 0.553], ["Mg", 0.1491, 0.6356, 0.7096], ["Mg", 0.4544, 0.8431, 0.6191], ["Hf", 0.7452, 0.9529, 0.5538], ["Mg", 0.4773, 0.5017, 0.8403], ["Hf", 0.3531, 0.2509, 0.3595], ["Mg", 0.2599, 0.2239, 0.8526], ["O", 0.902, 0.4864, 0.6018], ["O", 0.1233, 0.4687, 0.5751], ["Mg", 0.8884, 0.4103, 0.2784], ["O", 0.7134, 0.7115, 0.2918], ["O", 0.3628, 0.3793, 0.8997], ["O", 0.0224, 0.8301, 0.2539], ["O", 0.7283, 0.4796, 0.7353], ["O", 0.8617, 0.0704, 0.4865], ["Mg", 0.9524, 0.8061, 0.509], ["O", 0.0487, 0.4494, 0.7499], ["O", 0.3439, 0.3494, 0.5923], ["O", 0.3143, 0.6559, 0.6608], ["O", 0.1541, 0.6553, 0.8602], ["O", 0.3193, 0.1904, 0.2776], ["Hf", 0.4275, 0.6502, 0.726], ["O", 0.1207, 0.7217, 0.401], ["O", 0.3311, 0.5245, 0.7893], ["O", 0.4248, 0.3063, 0.4375], ["O", 0.6283, 0.1405, 0.4592], ["Mg", 0.5494, 0.4624, 0.7035], ["O", 0.6179, 0.6209, 0.4007], ["O", 0.1116, 0.9207, 0.3385], ["O", 0.5952, 0.1602, 0.7568], ["Mg", 0.755, 0.8957, 0.7381], ["Hf", 0.6175, 0.4877, 0.4569], ["Hf", 0.6761, 0.5373, 0.3279], ["Mg", 0.673, 0.819, 0.4176], ["O", 0.1935, 0.0405, 0.6324], ["O", 0.3806, 0.9192, 0.8266], ["O", 0.1145, 0.2528, 0.8187], ["Mg", 0.2396, 0.7935, 0.5121], ["O", 0.9923, 0.6932, 0.791], ["Mg", 0.4852, 0.6714, 0.5276], ["O", 0.3408, 0.9215, 0.4537], ["Hf", 0.8949, 0.8599, 0.3233], ["Mg", 0.2941, 0.7046, 0.4146], ["O", 0.2986, 0.809, 0.3143], ["O", 0.5852, 0.7726, 0.5978], ["O", 0.2459, 0.9512, 0.7429], ["Mg", 0.825, 0.2498, 0.7479], ["Mg", 0.0048, 0.0566, 0.7927], ["O", 0.6669, 0.541, 0.6342], ["O", 0.9769, 0.2925, 0.2887], ["Hf", 0.3577, 0.0461, 0.6024], ["O", 0.4607, 0.4436, 0.3295], ["Mg", 0.3286, 0.1631, 0.7495], ["O", 0.9556, 0.0339, 0.2825], ["O", 0.8497, 0.8612, 0.7968], ["Mg", 0.3474, 0.7083, 0.8327], ["O", 0.8432, 0.8406, 0.5605], ["Mg", 0.1868, 0.9208, 0.4099], ["O", 0.6752, 0.5379, 0.8355], ["Mg", 0.2571, 0.4674, 0.6264], ["Mg", 0.0825, 0.3902, 0.3573], ["Hf", 0.5481, 0.4002, 0.5818], ["O", 0.254, 0.5217, 0.3885], ["O", 0.5642, 0.2332, 0.6054], ["O", 0.8078, 0.3038, 0.6757], ["Hf", 0.4497, 0.9561, 0.7465], ["O", 0.3503, 0.4466, 0.6959], ["O", 0.8304, 0.629, 0.465], ["Mg", 0.0732, 0.8886, 0.6829], ["O", 0.0747, 0.9643, 0.4595], ["O", 0.5023, 0.5029, 0.517], ["Hf", 0.1626, 0.3478, 0.7506], ["O", 0.4968, 0.8054, 0.3908], ["Hf", 0.1005, 0.7263, 0.3143], ["O", 0.4253, 0.301, 0.8042], ["Mg", 0.3123, 0.286, 0.5117], ["O", 0.0363, 0.6939, 0.6714], ["Mg", 0.5975, 0.2111, 0.6795], ["Mg", 0.1568, 0.4678, 0.4978], ["Mg", 0.9973, 0.5218, 0.8114], ["O", 0.2844, 0.8442, 0.5858], ["O", 0.938, 0.2262, 0.3978], ["O", 0.8835, 0.1085, 0.7443], ["O", 0.7015, 0.3914, 0.291], ["O", 0.67, 0.0941, 0.3299], ["O", 0.3882, 0.1511, 0.53], ["O", 0.6271, 0.8282, 0.4887], ["O", 0.1513, 0.1545, 0.7262], ["O", 0.1541, 0.0194, 0.8368], ["O", 0.8525, 0.0965, 0.6113], ["O", 0.9654, 0.4475, 0.4634], ["O", 0.4439, 0.2592, 0.6879], ["O", 0.0873, 0.3042, 0.6616], ["O", 0.8149, 0.3471, 0.8203], ["Hf", 0.8342, 0.229, 0.4635], ["Mg", 0.9608, 0.0917, 0.6749], ["O", 0.3026, 0.7324, 0.7581], ["Hf", 0.7883, 0.6618, 0.7812], ["Mg", 0.8515, 0.1083, 0.3315], ["Mg", 0.75, 0.7505, 0.6275], ["Mg", 0.6354, 0.2413, 0.3478], ["Mg", 0.4422, 0.5994, 0.3661], ["O", 0.831, 0.2681, 0.54], ["O", 0.8509, 0.9473, 0.3834], ["O", 0.43, 0.1199, 0.3708], ["Hf", 0.0307, 0.1116, 0.4371], ["O", 0.9874, 0.5028, 0.3439], ["Mg", 0.4816, 0.9424, 0.3434], ["Hf", 0.9321, 0.3152, 0.6126], ["Mg", 0.8812, 0.5029, 0.5278], ["Hf", 0.9245, 0.5639, 0.4108], ["O", 0.4542, 0.998, 0.6661], ["O", 0.5, 0.6917, 0.8621], ["Mg", 0.8387, 0.5123, 0.6691], ["Mg", 0.6244, 0.1885, 0.5405], ["O", 0.8835, 0.8798, 0.6821], ["O", 0.159, 0.1828, 0.3737], ["O", 0.3166, 0.6684, 0.4934], ["Mg", 0.2647, 0.2394, 0.6587], ["Mg", 0.4428, 0.1323, 0.4536], ["O", 0.7024, 0.4148, 0.3957], ["Mg", 0.6262, 0.3439, 0.7979], ["O", 0.0442, 0.7007, 0.5296], ["O", 0.0301, 0.5882, 0.2485], ["O", 0.566, 0.8677, 0.7299], ["O", 0.8844, 0.672, 0.3507], ["Mg", 0.0938, 0.6598, 0.5998], ["O", 0.6676, 0.3944, 0.5193], ["O", 0.6191, 0.6568, 0.7351], ["Mg", 0.1342, 0.0364, 0.2712], ["H", 0.0004, 0.2384, 0.2652], ["H", 0.9615, 0.7893, 0.2241], ["H", 0.376, 0.2677, 0.2548], ["H", 0.0301, 0.638, 0.2175], ["H", 0.8017, 0.2845, 0.8489], ["H", 0.5857, 0.7628, 0.8776], ["H", 0.3208, 0.418, 0.922], ["H", 0.1422, 0.6477, 0.8976]]}, "definitions": "The barrier for holes is the channel's valence edge less the insulator's, and that for electrons is the insulator's conduction edge less the channel's. By our own rule, the glass's valence edge passes over one filled level for every 20 anions, which in oxides usually puts it 0.2 to 0.7 eV under the highest, and with nitrogen can put it further. Its conduction edge passes over up to as many empty levels that are spread over fewer than ten atoms.", "run_times": ["r²SCAN and HSE06 on the channel in our DFT code, 2 runs (3 to 12 atoms): 22 to 28 s each on 16 vCPUs (AMD EPYC, Intel Xeon).", "melt, quench and vibrations of the glass with PET-MAD, 6 runs (115 atoms): 2,476 to 5,601 s each on 4 vCPUs (AMD EPYC).", "r²SCAN relaxation of the glass in our DFT code, 6 runs (115 atoms): 113 to 581 s each on 16 vCPUs (AMD EPYC, Intel Xeon).", "levels of the glass in our DFT code, once with HSE06 and twice with dielectric-dependent PBE0, 6 runs (115 atoms): 352 to 670 s each on 16 vCPUs (AMD EPYC, Intel Xeon).", "melt and quench of the film with PET-MAD, 16 runs (141 atoms): 2,370 to 2,700 s each on 4 vCPUs (AMD EPYC).", "relaxation of the sheet on the film with PET-MAD and D3, 16 runs (177 atoms): 477 to 722 s each on 4 vCPUs (AMD EPYC, Intel Xeon).", "r²SCAN+rVV10 relaxation of the stack in our DFT code, 16 runs (177 atoms): 84 to 195 s each on 16 vCPUs (AMD EPYC, Intel Xeon)."]}